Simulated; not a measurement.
{"formula": "Ti2Nb6Sn", "space_group": "C2/m", "property": "Mössbauer parameters", "of": {"nucleus": "119Sn"}, "method": {"name": "r²SCAN", "program": "dft", "known_error": "In our tests its isomer shifts missed 27 measured ones by 0.12 mm/s on average, and its splittings were typically a quarter off, and too large for tin(II)."}, "notes": ["The parameters are for atoms at rest. Velocities are for the γ ray of 23.87 keV. The splitting has the sign of eQVzz, for the excited level's tabulated quadrupole moment Q of −132 mb (Stone, IAEA, INDC(NDS)-0833, 2021).", "The isomer shift is against CaSnO₃ or SnO₂, from the density at the nucleus by a straight line that is fitted to the measured shifts of 27 sites. How well it ranks similar crystals hasn't been tested.", "Spin–orbit coupling is left out, which can move the gradients at and beside Sn. In our tests it moved some heavy elements' by next to nothing, and Bi's in Bi₂Se₃ by over half."], "values": {"sites": {"Sn": {"isomer_shift_mm_per_s": 1.47, "quadrupole_splitting_mm_per_s": -0.24, "Vzz_1e21_V_per_m2": 2.71, "asymmetry": 0.54, "Vzz_axis": "at 61° to its shortest bond (to Ti)"}}}, "structure": {"cell": {"a": 13.775, "b": 4.713, "c": 5.514, "beta": 113.81}, "sites": [["Ti", "4i", 0.1205, 0, 0.573], ["Nb", "4i", 0.2312, 0, 0.1317], ["Nb", "4i", 0.3377, 0, 0.6734], ["Nb", "4i", 0.4459, 0, 0.2394], ["Sn", "2a", 0, 0, 0]], "relaxed_in": "r²SCAN", "starting_structure": "a calculated one from the Alexandria database"}, "ground_state": {"method": "r²SCAN", "program": "dft", "energy_above_hull_meV_per_atom": 82, "magnetic_order": "none"}, "notes_on_the_results": {"notes": ["By Löwdin's projections, Sn's valence shell holds 1.26 s and 3.11 p electrons, of which the p orbital along the axis of Vzz holds 1.03 electrons, and the two across it 1.04 each on average. These counts move charge from anions to cations, so they compare only between sites with like neighbours, and to about 0.03 electron. In our tests an imbalance of under 0.2 electron followed the gradient poorly. In a few test crystals an s electron was worth about +3.6 mm/s of shift, and a p electron −0.4."]}, "run_times": {"this_property": ["r²SCAN single point with electric field gradients, 2 runs (9 atoms): 15 s (1,125 k-points) and 36 s (2,700 k-points) on 16 vCPUs (AMD EPYC).", "r²SCAN single point (9 atoms, 576 k-points): 19 s on 16 vCPUs (Intel Xeon).", "Together these used 19 vCPU-minutes."]}}